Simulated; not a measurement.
{"formula": "OsB2", "space_group": "Pmmn", "property": "relaxed structure and ground state", "method": {"name": "BEEF-vdW", "program": "VASP 6.6.1", "in_general": "The crystal is relaxed with density functional theory in VASP, a plane-wave PAW code, using BEEF-vdW, a nonlocal van der Waals functional that was trained on molecules, solids and surfaces, with spin. DFT starts from a learned potential's guess (PET-MAD or PET-OMat) where that lies near the starting structure, and from the starting structure too where the guess goes far. A few collinear magnetic orders are tried wherever a moment survives, and the relaxation keeps the starting symmetry unless such an order lowers it. All this is at 0 K, for perfectly ordered crystals, without zero-point energy, spin–orbit coupling or a Hubbard U. VASP gives the energies, forces and stresses, and our own optimiser moves the atoms and the cell, with the stress corrected for the finite cutoff."}, "structure": {"origin_choice": 2, "cell": {"a": 2.887, "b": 4.697, "c": 4.098}, "sites": [["Os", "2a", 0.25, 0.25, 0.1543], ["B", "4e", 0.25, 0.0564, 0.6373]], "relaxed_in": "BEEF-vdW", "starting_structure": "a measured one from the Crystallography Open Database", "before_relaxation": {"space_group": "Pmmn", "origin_choice": 2, "cell": {"a": 2.872, "b": 4.684, "c": 4.076}, "sites": [["Os", "2a", 0.25, 0.25, 0.1535], ["B", "4e", 0.25, 0.058, 0.632]]}}, "values": {"volume_Å3_per_atom": 9.26, "density_g_per_cm3": 12.66, "formation_energy_eV_per_atom": -0.2, "band_gap_eV": 0.0, "magnetic_order": "none"}, "measured": ["Measured at an unlisted temperature: a = 2.872 Å, b = 4.684 Å and c = 4.076 Å (Acta Chemica Scandinavica, 1963; COD 1510804). The relaxed volume is 1.4% larger. In the measured cell, the relaxed fractional coordinates put every atom within 0.03 Å of its measured place."], "notes_on_the_results": {"notes": ["Relaxed OsB₂: space group Pmmn, 6 atoms in the primitive cell, 9.26 Å³ per atom, 12.66 g/cm³", "Neighbours: Os has 8 B (2 at 2.18, 4 at 2.21 and 2 at 2.31 Å) and 6 Os (2 at 2.89 and 4 at 3.03 Å). B has 3 B (1 at 1.82 and 2 at 1.91 Å) and 4 Os (1 at 2.18, 2 at 2.21 and 1 at 2.31 Å).", "Formation energy: −0.200 eV per atom, from hcp Os (space group P6_3/mmc) and α-rhombohedral B (space group R-3m).", "Magnetism: no moments. No lower state came from starting with parallel spins.", "Band gap (BEEF-vdW): none, so it is a metal. The density of states at the Fermi level, averaged over about 0.1 eV, is 0.21 per eV per atom."]}, "run_times": {"this_calculation": ["VASP, BEEF-vdW single point, 4 runs (6 atoms): from 22 s (72 k-points, spin-polarised, light settings) to 38 s (400 k-points, spin-polarised, light settings) on 16 vCPUs, summing to 1.9 min.", "The learned potential PET-OMat, finite-difference Hessian to precondition DFT's relaxation, 2 runs (6 atoms): 9 to 10 s each on 4 vCPUs (AMD EPYC).", "VASP, BEEF-vdW relaxation, 2 runs (6 atoms): 84 s (784 k-points, 3 steps) and 1.8 min (350 k-points, 5 steps) on 16 vCPUs (AMD EPYC).", "VASP, BEEF-vdW single point with band energies (6 atoms, 756 k-points, bands at 345 k-points): 87 s on 16 vCPUs (AMD EPYC).", "Together these used 1.8 vCPU-hours."]}}